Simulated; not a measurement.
{"formula": "AuInGeSe3", "space_group": "Cmcm", "property": "relaxed structure and formation energy", "method": {"name": "r²SCAN", "program": "dft", "known_error": "On compounds other than oxides and halides in our tests, it missed measured formation enthalpies by 0.06 eV per atom and volumes by 1.6% on average. Its competing phases and elements may have used any of our builds. Put on one zero, their energies agreed within 0.13 meV per atom in nine of ten, but about one magnetic run in fifty ended in another state."}, "notes": ["A learned potential took the relaxation's first steps, and DFT finished it. No distortion of lower symmetry was looked for, except any that an order of spins or orbitals brings, so the crystal may be unstable against one.", "The values with spin–orbit coupling rest on a further run, with no atom moved. All the others leave it out.", "The hull is built from a list of measured and predicted phases of these elements, in the same method. Most of those were relaxed by a learned potential and then loosely by DFT, which in a few left the potential's cell as it was.", "In our tests the cohesive energies of 22 transition metals missed by 0.4 eV per atom on average, and a compound carries its elements' errors in proportion.", "A label such as Se1 counts that element's sites, in the structure's order.", "Our list of phases has no other structure of this formula, so none was compared."], "caution": "Some of these results are doubtful; see the notes after them.", "values": {"formation_energy_eV_per_atom": -0.331, "energy_above_hull_meV_per_atom": 101, "cohesive_energy_eV_per_atom": 3.21, "band_gap_eV": 0.6, "gap_is_direct": false, "least_direct_gap_eV": 0.62, "density_g_per_cm3": 7.12, "volume_Å3_per_atom": 24.16, "magnetic_order": "none", "formation_energy_with_spin_orbit_eV_per_atom": -0.325, "band_gap_with_spin_orbit_eV": 0.57, "least_direct_gap_with_spin_orbit_eV": 0.59, "dimensions_of_bonding": 3, "is_polar": false, "nearest_neighbours_Å": {"Au–Se": 2.46, "Ge–Se": 2.64, "In–Se": 2.74}, "neighbours": {"Au": "2 Se at 2.46 Å (159° apart) and 2 Ge at 2.81 Å [AuSe₂Ge₂, with angles of 89, 98 and 159°]", "In": "6 Se (4 at 2.74 and 2 at 2.78 Å) [InSe₆ octahedron, angles 83 to 97°]", "Ge": "4 Se (2 at 2.64 and 2 at 2.97 Å) and 2 Au at 2.81 Å [GeSe₄, all to one side, with angles of 81, 96 and 152°]", "Se1": "2 Ge at 2.64 Å and 2 In at 2.78 Å", "Se2": "1 Au at 2.46 Å, 2 In at 2.74 Å and 1 Ge at 2.97 Å"}, "shortest_distances_of_other_pairs_Å": {"Au–Au": 3.94, "In–In": 3.94, "Ge–Ge": 3.94}, "lowest_mixture_of_other_formulas": [{"formula": "InGeSe3", "space_group": "P-31m", "share_of_atoms": 0.833, "formation_energy_eV_per_atom": -0.519, "structure_is_from": "OQMD"}, {"formula": "Au", "share_of_atoms": 0.167}], "energy_above_that_mixture_meV_per_atom": 101}, "structure": {"cell": {"a": 3.937, "b": 13.901, "c": 10.596}, "sites": [["Au", "4c", 0, 0.3313, 0.25], ["In", "4a", 0, 0, 0], ["Ge", "4c", 0, 0.6867, 0.25], ["Se", "4c", 0, 0.0598, 0.25], ["Se", "8f", 0, 0.3641, 0.0218]], "relaxed_in": "r²SCAN", "before_relaxation": {"source": "a calculated one from the Open Quantum Materials Database", "space_group": "Cmcm", "cell": {"a": 3.984, "b": 14.064, "c": 10.676}, "sites": [["Au", "4c", 0, 0.3324, 0.25], ["In", "4a", 0, 0, 0], ["Ge", "4c", 0, 0.6874, 0.25], ["Se", "4c", 0, 0.0609, 0.25], ["Se", "8f", 0, 0.3642, 0.0209]]}}, "notes_on_the_results": {"notes": ["With a gap as narrow as this crystal's, r²SCAN can put the wrong valley lowest, as it does in Ge.", "Through its 6 Se, In shares edges with 2 In and 4 Ge, and corners with 2 In (In–Se–In 145°). Through its 4 Se, Ge shares edges with 4 In, and corners with 2 Ge (Ge–Se–Ge 96°). That count leaves out Au.", "The formation energy is relative to fcc Au, tetragonal In, diamond Ge and trigonal Se.", "No moments survive from a start with parallel spins.", "The band gap is indirect, from a point near k = (0, 0, 0.17) to Γ. At their nearest, the two edges' k-points lie 0.10 Å⁻¹ apart. The least direct gap lies at Γ. Here k is in the reciprocal axes of the conventional cell.", "At its size, the gap in r²SCAN is typically 20 to 40% too narrow, by our tests, and can be under half the real one."]}, "run_times": {"relaxation_and_ground_state": ["The learned potential PET-MAD, first guess at the structure, which DFT may not use (12 atoms): 10 s on 4 vCPUs (AMD EPYC).", "r²SCAN single point, 4 runs (12 atoms): from 13 s (40 k-points) to 23 s (192 k-points) on 4 vCPUs (AMD EPYC), summing to 69 s.", "r²SCAN relaxation (12 atoms, 80 k-points, 7 steps): 14 s on 16 vCPUs (AMD EPYC).", "r²SCAN single point with band energies (12 atoms, 96 k-points, bands at 99 k-points): 12 s on 16 vCPUs (AMD EPYC).", "r²SCAN single point with band energies (12 atoms, 96 k-points, bands at 11 k-points): 21 s on 4 vCPUs (AMD EPYC).", "r²SCAN+SOC single point with band energies (12 atoms, 40 k-points, bands at 12 k-points): 12 s on 16 vCPUs (AMD EPYC).", "Together these used 17 vCPU-minutes."]}}